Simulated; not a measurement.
{"series": "O on the N site of amorphous Si₃N₄ in a stack of SiO₂ on Si₃N₄, by its depth at interface 2, Si₃N₄ under SiO₂", "what_changes": "its depth, and with it the local bonds and strain, and the potential of any built-in field, which in a glass is an accident of this small cell", "about": "These values are gathered from the members' own records, and the series may have further members that aren't given here. A pair of members is compared in the methods that have both. The methods disagree on it if two put it in opposite orders, each by more than any stated margin, and it's otherwise too close to tell if one is within that margin. Signs are counted likewise. A percentage is null where the mean size is within the margin. Agreement between methods doesn't show that they're right.", "quantities": [{"quantity": "the formation energy of charge +1, in eV, with atoms exchanged with their elements and the Fermi level at the valence edge of amorphous Si₃N₄", "methods_and_checks": ["Plane-wave PAW DFT, with waves that fade out about a cutoff of 510 eV and end at 561, the one k-point (¼, ¼, ¼) and 0.01 eV of Gaussian smearing. The meta-GGA r²SCAN and the screened hybrid HSE06 each relaxed all the atoms, at a fixed lattice. Each cell is a periodic stack of 200 to 350 atoms or so, and a charge's images are corrected for in a model of layered dielectrics. Each charge has the lowest form that a search found near that site with the charge kept at the defect. Where a level lies outside the stack's gap, one of its charges is only metastable, and may lie several eV over a form that gives its carrier to the bands. A layer's band edges are calculated apart, in the same functional on a k-mesh, and lined up by the potential at its inner atoms. They are the bulk material's, and lack a thin layer's confinement, though a monolayer's are those of the lone sheet. A crystal's have r²SCAN's shift from spin–orbit coupling, which nothing else has, and a glass's lie in the tails of its bands. Against 10 measured levels of dangling bonds at Si and SiC under SiO₂, HSE06 was 0.58 eV off on average (28% of the gap). That failed our check, as it did no better between like cases than predicting no change. On Si its +1/0 levels were on average 0.31 eV too low (28%), and its 0/−1 levels 0.13 eV too high (12%). On SiC those of a C adatom over a second-layer C, which may not be the measured centre, were 2.01 eV too high (62%). Against 46 measured levels of main-group defects in bulk crystals, placed in the middle of such stacks' channels, HSE06 gave a value for 43, and was 0.13 eV off on average (7% of the gap). That missed our marks, but beat predicting no change between like cases. Against 24 measured levels of transition metals placed likewise, HSE06 was 0.18 eV off on average (13% of the gap). That passed our check. Against 9 measured levels in insulators, which are less surely assigned, HSE06 gave a value for 7, and was 0.54 eV off on average (8% of the insulator's calculated gap), mostly too low. That missed our marks, but beat predicting no change between like cases. Against 36 measured valence offsets at insulators, HSE06 was 0.73 eV off on average (36% of their size), mostly too low. That missed our marks, but beat predicting no change between like cases. HSE06's isotropic hyperfine couplings were a median of 22% from 9 measured ones. That missed our marks, but beat predicting no change between like cases."], "members": [{"member": "0.4 Å into the amorphous Si₃N₄ from interface 2, Si₃N₄ under SiO₂ (at N20, which was bonded to three Si)", "HSE06": -3.71, "HISS": -4.21, "r²SCAN": -3.12}, {"member": "0.5 Å into the amorphous Si₃N₄ from interface 2, Si₃N₄ under SiO₂ (at N46, which was bonded to three Si)", "HSE06": -3.77, "HISS": -4.33, "r²SCAN": -3.17}, {"member": "2.4 Å into the amorphous Si₃N₄ from interface 2, Si₃N₄ under SiO₂ (at N51, which was bonded to three Si)", "HSE06": -3.33, "HISS": -3.86, "r²SCAN": -2.71}], "agreement": {"margin": 0.05, "all methods": {"on_each_member's_sign": {"agree": 3, "disagree": 0}, "on_each_pair's_order": {"agree": 2, "disagree": 0, "too_close_to_tell": 1}}, "HISS against HSE06": {"on_each_member's_sign": {"agree": 3, "disagree": 0}, "on_each_pair's_order": {"agree": 3, "disagree": 0}, "mean_difference": -0.53, "mean_absolute_difference_as_percent_of_the_mean_size": 14.7, "mean_absolute_difference_in_changes_between_members_as_percent_of_their_mean_size": 13.6}, "r²SCAN against HSE06": {"on_each_member's_sign": {"agree": 3, "disagree": 0}, "on_each_pair's_order": {"agree": 2, "disagree": 0, "too_close_to_tell": 1}, "mean_difference": 0.603, "mean_absolute_difference_as_percent_of_the_mean_size": 16.7, "mean_absolute_difference_in_changes_between_members_as_percent_of_their_mean_size": 6.8}}}]}